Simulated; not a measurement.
{"formula": "Rh5Ge2As", "space_group": "Pbam", "property": "electric field gradients and quadrupole couplings", "method": {"name": "r²SCAN", "program": "dft", "known_error": "In our tests on 74 crystals, 83 quadrupole couplings of various elements lay typically 10% from the measured ones, and within 25% four times in five, though small ones can be far off."}, "notes": ["The gradients are for atoms at rest. Vzz is the tensor's principal value of largest size. A coupling is the size of eQVzz/h, for the isotope's tabulated quadrupole moment Q (Stone, IAEA, INDC(NDS)-0833, 2021). A site's number counts its element's sites in the structure's order."], "caution": "Some of these results are doubtful; see the notes after them.", "structure": {"cell": {"a": 5.617, "b": 10.716, "c": 3.833}, "sites": [["Rh", "2a", 0, 0, 0], ["Rh", "4g", 0.1616, 0.2907, 0], ["Rh", "4h", 0.1592, 0.6086, 0.5], ["Ge", "4h", 0.0717, 0.8381, 0.5], ["As", "2c", 0, 0.5, 0]], "relaxed_in": "r²SCAN", "starting_structure": "a calculated one from the Alexandria database"}, "values": {"sites": {"Rh1": {"Vzz_1e21_V_per_m2": -3.83, "asymmetry": 0.22}, "Rh2": {"Vzz_1e21_V_per_m2": -3.21, "asymmetry": 0.07}, "Rh3": {"Vzz_1e21_V_per_m2": -3.3, "asymmetry": 0.32}, "Ge": {"Vzz_1e21_V_per_m2": 10.4, "asymmetry": 0.15, "isotope": "73Ge", "quadrupole_coupling_size_MHz": 49.5, "highest_NQR_line_MHz": 8.24}, "As": {"Vzz_1e21_V_per_m2": 11.4, "asymmetry": 0.03, "Vzz_axis": "at 72° to its shortest bond (to Rh)", "isotope": "75As", "quadrupole_coupling_size_MHz": 85.5, "highest_NQR_line_MHz": 42.7}}}, "ground_state": {"method": "r²SCAN", "program": "dft", "energy_above_hull_meV_per_atom": 57, "magnetic_order": "none"}, "notes_on_the_results": {"notes": ["Among the atoms of As, Vzz lies along 2 different directions.", "By Löwdin's projections, As's p orbital along the axis of Vzz holds 1.09 electrons, and the two across it 1.16 each on average. These counts move charge from anions to cations, so they compare only between sites with like neighbours, and to about 0.03 electron. In our tests an imbalance of under 0.2 electron followed the gradient poorly.", "At Rh1, Rh2, Rh3 and Ge, a coarser mesh of k-points may change the gradient by up to a quarter, or by 0.04 × 10²¹ V/m² where it is small."]}, "run_times": {"this_property": ["r²SCAN single point with electric field gradients, 2 runs (16 atoms): 9 s (420 k-points) and 18 s (768 k-points) on 16 vCPUs (AMD EPYC).", "r²SCAN single point (16 atoms, 420 k-points): 17 s on 16 vCPUs (AMD EPYC).", "Together these used 12 vCPU-minutes."]}}